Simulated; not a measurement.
{"formula": "NaIn2UBr6", "space_group": "R3", "property": "Bader charges", "method": {"name": "r²SCAN+U (U = 1 eV on uranium), with Bader's analysis of the density", "program": "our DFT code", "known_error": "In our tests on over 100 crystals, our DFT code's and VASP's mean charges of an element differed by 0.01 e in the median, and by about 0.3 e at most, in perchlorates, where our DFT code's match a calculation with all the electrons."}, "notes": ["A Bader charge is not an oxidation state: in a salt it's usually smaller, and in an alloy it also counts how the atoms share the space.", "Our own script averages the atoms' charges, and gives any maximum of the density on a bond between two like atoms of a non-metal or metalloid to those atoms.", "The values leave out spin–orbit coupling.", "The remaining notes are on the crystal's structure and ground state.", "The ground state's moments on uranium are the spins alone, without the orbital moments that spin–orbit coupling brings. The real moments on uranium, and their order, may be quite different, or they may vanish.", "In our tests on UO₂, CeO₂ and CeF₃, the gap in r²SCAN+U was about 1 to 3 eV too narrow (against the measured gaps in Chen and Kaltsoyannis, J. Phys. Chem. C 126, 11426, 2022; Lukens et al., Chemical Science, 2023; and Itoh et al., Journal of Luminescence, 2009).", "With spin–orbit coupling a gap in r²SCAN+U is usually too narrow, so it needn't be nearer the real one than the gap without.", "r²SCAN+U can choose the wrong magnetic order, or give one to a crystal that really has none."], "caution": "The crystal's structure or ground state is in some doubt; see the notes after the results.", "structure": {"cell": {"a": 8.011, "c": 19.701}, "sites": [["Na", "3a", 0, 0, 0], ["In", "3a", 0, 0, 0.2135], ["In", "3a", 0, 0, 0.7185], ["U", "3a", 0, 0, 0.5045], ["Br", "9b", 0.0123, 0.595, 0.7624], ["Br", "9b", 0.024, 0.415, 0.2646]], "relaxed_in": "r²SCAN+U (U = 1 eV on uranium)", "starting_structure": "a calculated one from the Alexandria database"}, "values": {"mean_charges_e": {"Na": 0.88, "In": 0.75, "U": 2.02, "Br": -0.74}, "mean_basin_volumes_Å3": {"Na": 9.9, "In": 35.3, "U": 22.9, "Br": 42.8}}, "ground_state": {"method": "r²SCAN+U", "program": "our DFT code", "energy_above_hull_meV_per_atom": 28, "magnetic_order": "ferromagnetic", "kind_of_order_is_decided_in_this_method": false}, "notes_on_the_results": {"notes": ["The remaining notes are on the crystal's structure and ground state.", "The magnetic order is undecided, since the lowest states are too close to rank with confidence. The spins lie 8.0 Å or more apart and hardly couple, so they would be paramagnetic at all but the lowest temperatures.", "The gap depends on the order: in r²SCAN+U and on the same k-points, another state, with opposed spins and no net moment, has a gap that is 0.06 eV wider."]}, "run_times": {"this_property": ["Our DFT code, r²SCAN+U single point with Bader charges (10 atoms, 128 k-points, spin-polarised): 33 s on 16 vCPUs (Intel Xeon)."]}}